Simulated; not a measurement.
{"formula": "PrSBr", "space_group": "P2_1/c", "property": "band gap", "method": {"name": "HSE06, without phonons or spin–orbit coupling", "program": "our DFT code", "known_error": "In our tests on six semiconductors with 4f electrons in the core, HSE06's gap was narrower than the measured one, mostly an edge of absorption, by 0.35 eV on average and by up to 0.6."}, "notes": ["HSE06's band edges were sought on its k-mesh, at points where the ground state's bands lie at or near their edges, and where its own levels pointed to a narrower gap. So a place that symmetry doesn't fix is usually taken from those bands, and is only rough.", "Real 4f levels can lie within the gap, and absorb light below it.", "Coordinates of k are in the reciprocal axes of the conventional cell.", "The remaining notes are on the crystal's structure and ground state.", "Pr is calculated as trivalent, with its 4f electrons held in the core, so their moment and levels are left out. Its PAW file is pslibrary's, regenerated with an added f projector that was set by agreement with VASP."], "values": {"band_gap_eV": 3.5, "gap_type": "indirect", "valence_top_at": "near k = (0.47, 0.33, 0)", "conduction_bottom_at": "Γ", "least_direct_gap_eV": 3.57, "least_direct_gap_at": "Γ"}, "structure": {"cell": {"a": 7.009, "b": 7.139, "c": 6.967, "beta": 99.04}, "sites": [["Pr", "4e", 0.1833, 0.0353, 0.2884], ["S", "4e", 0.054, 0.7406, 0.5074], ["Br", "4e", 0.4124, 0.1105, 0.7168]], "relaxed_in": "r²SCAN+rVV10", "starting_structure": "a calculated one from the Materials Project"}, "ground_state": {"method": "r²SCAN+rVV10", "program": "our DFT code", "energy_above_hull_meV_per_atom": 0, "band_gap_eV": 2.92, "magnetic_order_without_4f_moments": "none"}, "run_times": {"this_property": ["Our DFT code, HSE06 single point with band energies (12 atoms, 36 k-points, bands at 7 k-points): 3.1 min on 16 vCPUs (Intel Xeon)."]}}